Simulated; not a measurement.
{"formula": "Ga2Te5", "space_group": "I4/m", "property": "point defect", "of": {"defect": "Ga vacancy"}, "method": {"name": "r²SCAN+rVV10 supercell at one k-point, searched from several starting structures in PBEsol, corrected for its size, and set against HSE06's band edges", "program": "VASP 6.6.1, with our DFT code for the band edges and the permittivity, and pydefect 0.10.1 for the correction", "known_error": "This sort of defect wasn't checked systematically, but donors' levels deeper than 0.1 eV were 0.4 eV from measured ones on average, and anion vacancies' 0.6 eV; formation energies were 0.5 eV off for Schottky and Frenkel pairs, nearly all in halides, and a like calculation of neutral oxygen vacancies was 0.8 eV off."}, "notes": ["Charges from +3 to −3 were calculated, in a supercell of 56 atoms whose images lie 13.2 Å apart. There, at one mean-value k-point, away from Γ, VASP relaxed 24 defect structures with PBEsol, and then, with r²SCAN+rVV10, the best at each charge that the defect held. A relaxation stops, often at its first step in the second functional, once it is predicted to gain under 4 meV more in the first or 8 meV in the second, and that gain is counted. One that runs out of steps may have up to 50 meV left. The size correction (after Kumagai and Oba) uses a static permittivity of 13 to 27 by axis.", "Two or more of the vacancy's holes can bond the anions around it in many ways, and the search began from few of those. In our tests on cations' vacancies a wider one lowered some states by over 1 eV, and changed the stable charges of 25 of 38, mostly by adding a positive one low in the gap. So at the charges that hold that many holes the energy may be too high, and a stable charge or a level may be missing or wrong. Whether a charge more positive than 0 is stable isn't known, since that turns on an energy that this method can't give.", "The remaining notes are on the crystal's structure and ground state.", "Without spin–orbit coupling, a narrow gap in r²SCAN+rVV10 of a compound of Sb, Te, Hg or Tl can be too wide as well as too narrow."], "caution": "Some of these results are doubtful; see the notes after them.", "structure": {"cell": {"a": 8.004, "c": 6.862}, "sites": [["Ga", "4d", 0, 0.5, 0.25], ["Te", "2a", 0, 0, 0], ["Te", "8h", 0.1855, 0.3303, 0]], "relaxed_in": "r²SCAN+rVV10", "starting_structure": "a calculated one from the Materials Project"}, "values": {"host_band_gap_eV": 1.51, "stable_charges": null, "transition_levels": [{"charges": "0/-1", "above_valence_band_eV": null, "below_conduction_band_eV": null}, {"charges": "-1/-3", "above_valence_band_eV": 0.5, "below_conduction_band_eV": 1.01}], "formation_energy_with_fermi_level_at_valence_band_top_eV": {"0": null, "-1": 2.3, "-3": 3.3}, "formation_energy_with_fermi_level_in_mid_gap_eV": 1.03, "growth_for_these_energies": {"favours_the_defect": "most", "chemical_potentials_from_elements_at_0_K_eV": {"Ga": -1.01}, "in_equilibrium_with": ["elemental Te"]}, "opposite_growth": {"chemical_potentials_from_elements_at_0_K_eV": {"Ga": -0.88}, "in_equilibrium_with": ["solid Ga₂Te₃ from the Materials Project"], "adds_to_formation_energy_eV": 0.13}}, "ground_state": {"method": "r²SCAN+rVV10", "program": "our DFT code", "energy_above_hull_meV_per_atom": 0, "magnetic_order": "none"}, "notes_on_the_results": {"notes": ["Aligned by the mean electrostatic potential, HSE06's valence-band top lies 0.17 eV below r²SCAN+rVV10's, and its conduction-band bottom 0.18 eV above r²SCAN+rVV10's, whose gap is 1.17 eV with the supercell's settings. These values leave out spin–orbit coupling, which narrows the ground state's gap by 0.05 eV. Unless it is said below, a deep level stays put while those edges move, so its depth changes by that edge's shift.", "The level (0/−1) isn't settled: at a charge of 0, the search for a trapped hole found only one that is spread over many atoms, whose depth this method can't give. Whatever that state's energy, the charges +1 and −1 cross 0.33 eV above the valence-band top and 1.19 eV below the conduction-band bottom, so the acceptor level is at least that deep. The level (−1/−3) is where those two charges cross, but the charge −2 may be stable between them, since its hole might trap itself in so polar a crystal, and no distortion that would trap it was calculated. The charge of −1 may not be stable at all, since the state at a charge of −2 may lie lower.", "At a charge of +1, its 4 nearest Te (at first 2.64 Å away) move about 0.45 Å inwards. At a charge of −1, its 4 nearest Te (at first 2.64 Å away) move by up to 0.1 Å outwards and 0.6 Å inwards. At a charge of −3, its 4 nearest Te (at first 2.64 Å away) move about 0.1 Å outwards.", "These further numbers aren't settled. States at a charge of 0 and −2 aren't counted, since a carrier might trap itself more deeply. If they are counted, then by r²SCAN+rVV10's own states, at +3, +1, 0, −1, −2 and −3, the metastable (0/−1) lies 0.28 eV above the valence-band top, and the metastable (−2/−3) lies 0.46 eV above the valence-band top. A carrier in a wide orbital is counted from its band edge there, and moves with it from r²SCAN to HSE06. The energy of so spread a hole depends on the cell. At its one k-point, the perfect crystal's highest filled level lies 0.03 eV below the valence-band top.", "These numbers aren't settled, and are only for information. The charges that came out stable are +1, −1 and −3. With the Fermi level at the valence-band top, the formation energy came out at 1.64 eV at a charge of +1 and 2.28 eV or less at 0. A bound isn't a run's energy, but that of the next charge with a weakly bound carrier added. Counted from the valence-band top, the runs put the level (+1/−1) at 0.33 eV.", "With the Fermi level less than 0.41 eV below the conduction-band bottom its energy is below zero, so it would form until it had pushed the Fermi level back.", "The remaining notes are on the crystal's structure and ground state.", "Only estimates put some other structures of this formula higher, so one may still be lower. They rest on stored DFT results in our DFT code's r²SCAN, shifted by a fit to the scale of our DFT code's r²SCAN+rVV10. Only the shift depends on structures that a learned potential relaxed."]}, "run_times": {"this_property": ["Our DFT code, r²SCAN single point, 2 runs (7 atoms): 4 s (45 k-points) and 6 s (192 k-points) on 4 vCPUs (AMD EPYC).", "Our DFT code, r²SCAN single point with band energies, 3 runs (7 atoms): from 6 s (45 k-points, bands at 30 k-points) to 7 s (108 k-points, bands at 4 k-points) on 4 vCPUs (AMD EPYC), summing to 20 s.", "Our DFT code, HSE06 single point with band energies (7 atoms, 4×4×4 k-mesh, bands at 3 k-points): 37 s on 16 vCPUs (AMD EPYC).", "Our DFT code, r²SCAN DFPT Γ-point phonons, permittivity and Born charges with their ground state (7 atoms, 96 k-points, 7×7×7 k-mesh for the density and further k-points of its own for the field's response): 48 s on 16 vCPUs (AMD EPYC).", "pydefect, finite-size charge corrections, 26 runs: 2 to 3 s each on 4 vCPUs (AMD EPYC), summing to 58 s.", "Its runs, timed or not, include those on the perfect crystal, and any on an element, but not those behind its hull of competing phases."]}}